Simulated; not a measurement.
{"formula": "SnF2", "space_group": "P-3m1", "property": "Bader charges", "method": {"name": "r²SCAN+rVV10, with Bader's analysis of the density", "program": "our DFT code", "known_error": "In our tests on over 100 crystals, our DFT code's and VASP's mean charges of an element differed by 0.01 e in the median, and by about 0.3 e at most, in perchlorates, where our DFT code's match a calculation with all the electrons."}, "notes": ["Sites are numbered by element in the order of the structure's list, and are given only where an element's atoms differ by 0.05 e or more.", "A Bader charge is not an oxidation state: in a salt it's usually smaller, and in an alloy it also counts how the atoms share the space.", "Our own script averages the atoms' charges, and gives any maximum of the density on a bond between two like atoms of a non-metal or metalloid to those atoms.", "The values leave out spin–orbit coupling.", "The remaining notes are on the crystal's structure and ground state.", "The gap of a halide in r²SCAN+rVV10 is typically 25 to 35% too narrow, by our tests."], "values": {"mean_charges_e": {"Sn": 1.62, "F": -0.81}, "charges_of_unlike_sites_e": {"Sn1": 1.71, "Sn2": 1.57}, "mean_basin_volumes_Å3": {"Sn": 22.1, "F": 15.2}}, "structure": {"cell": {"a": 6.397, "c": 4.449}, "sites": [["Sn", "1a", 0, 0, 0], ["Sn", "2d", "1/3", "2/3", 0.4375], ["F", "6i", 0.1864, 0.8136, 0.7298]], "relaxed_in": "r²SCAN+rVV10", "starting_structure": "a calculated one from the Alexandria database"}, "ground_state": {"method": "r²SCAN+rVV10", "program": "our DFT code", "energy_above_hull_meV_per_atom": 111, "magnetic_order": "none"}, "notes_on_the_results": {"notes": ["The remaining notes are on the crystal's structure and ground state.", "The crystal lies 111 meV per atom above another structure of this formula, one from our own calculations in space group Pbcn.", "Another structure of this formula, a measured one (COD 1523455) in space group C2/c, lies 106 meV per atom below the crystal."]}, "run_times": {"this_property": ["Our DFT code, r²SCAN+rVV10 single point with Bader charges (9 atoms, 252 k-points): 21 s on 4 vCPUs (Intel Xeon)."]}}